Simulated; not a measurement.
{"formula": "KLiMn2F6", "space_group": "R3", "property": "band gap", "method": {"name": "HSE06, without phonons or spin–orbit coupling", "program": "dft"}, "notes": ["The least direct gap is taken within one spin.", "HSE06's band edges were sought on its k-mesh, at points where the ground state's bands lie at or near their edges, and where its own levels pointed to a narrower gap. So a place that symmetry doesn't fix is usually taken from those bands, and is only rough.", "Excitations within a partly filled d shell can absorb light far below this gap.", "Coordinates of k are in the reciprocal axes of the conventional cell.", "The remaining notes are on the crystal's structure and ground state.", "r²SCAN+U can choose the wrong magnetic order, or give one to a crystal that really has none."], "structure": {"cell": {"a": 5.591, "c": 14.706}, "sites": [["K", "3a", 0, 0, 0], ["Li", "3a", 0, 0, 0.4512], ["Mn", "3a", 0, 0, 0.2527], ["Mn", "3a", 0, 0, 0.7656], ["F", "9b", 0.0232, 0.5646, 0.0219], ["F", "9b", 0.0246, 0.3338, 0.8453]], "relaxed_in": "r²SCAN+U (U = 1.7 eV on Mn)", "starting_structure": "a calculated one from the Alexandria database"}, "values": {"band_gap_eV": 5.24, "gap_type": "between opposite spins", "valence_top_at": "near k = (0, 0, 0.97)", "conduction_bottom_at": "Γ", "least_direct_gap_eV": 5.31, "least_direct_gap_at": "Γ", "sizes_of_the_largest_moments_within_atomic_spheres_μB": {"Mn": 4.25}}, "ground_state": {"method": "r²SCAN+U", "program": "dft", "energy_above_hull_meV_per_atom": 60, "band_gap_eV": 4.14, "magnetic_order": "ferrimagnetic"}, "notes_on_the_results": {"notes": ["The valence top is in the spin of the negative moments, and the conduction bottom in the other.", "The remaining notes are on the crystal's structure and ground state.", "Its opposed Mn moments are equal, as in an antiferromagnet, and it counts as ferrimagnetic only because no symmetry relates their sites."], "on_the_method": {"known_error": "We have no test on such salts of divalent manganese, and in our tests on ten ionic halides without moments, to which it gave 4 to 6 eV, HSE06 was 1.1 to 2.6 eV narrower than the measured band gap."}}, "run_times": {"this_property": ["HSE06 single point with band energies (10 atoms, 50 k-points, bands at 3 k-points, spin-polarised): 38 s on 16 vCPUs (Intel Xeon)."]}}